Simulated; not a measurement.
{"formula": "CsNO3", "space_group": "P3_1", "property": "relaxed structure and ground state", "method": {"name": "revPBE+D3", "program": "dft", "in_general": "The crystal is relaxed with density functional theory in a plane-wave PAW code, using revPBE+D3, with spin. That is revPBE, a GGA functional, with the D3(BJ) correction for dispersion forces. DFT starts from a learned potential's guess (PET-MAD or PET-OMat) where that lies near the starting structure, and from the starting structure too where the guess goes far. A few collinear magnetic orders are tried wherever a moment survives, and the relaxation keeps the starting symmetry unless such an order lowers it. All this is at 0 K, for perfectly ordered crystals, without zero-point energy, spin–orbit coupling or a Hubbard U."}, "values": {"volume_Å3_per_atom": 19.27, "density_g_per_cm3": 3.36, "formation_energy_eV_per_atom": -1.022, "band_gap_eV": 3.4, "least_direct_gap_eV": 3.42, "magnetic_order": "none"}, "structure": {"cell": {"a": 11.229, "c": 7.939}, "sites": [["Cs", "3a", 0.099, 0.2199, 0], ["Cs", "3a", 0.1112, 0.5551, 0.3479], ["Cs", "3a", 0.4465, 0.2295, 0.367], ["N", "3a", 0.0975, 0.8941, 0.1391], ["N", "3a", 0.1303, 0.592, 0.8255], ["N", "3a", 0.4621, 0.2246, 0.8957], ["O", "3a", 0.0213, 0.2423, 0.4344], ["O", "3a", 0.068, 0.8151, 0.2645], ["O", "3a", 0.0728, 0.4651, 0.7959], ["O", "3a", 0.0962, 0.638, 0.9513], ["O", "3a", 0.1114, 0.112, 0.3822], ["O", "3a", 0.2249, 0.677, 0.7273], ["O", "3a", 0.4156, 0.3032, 0.9329], ["O", "3a", 0.4199, 0.1478, 0.7676], ["O", "3a", 0.5537, 0.2228, -0.0106]], "relaxed_in": "revPBE+D3", "starting_structure": "a calculated one from the Materials Project", "before_relaxation": {"space_group": "P3_1", "cell": {"a": 10.846, "c": 7.681}, "sites": [["Cs", "3a", 0.099, 0.2217, 0], ["Cs", "3a", 0.1089, 0.5537, 0.3512], ["Cs", "3a", 0.4451, 0.2305, 0.3765], ["N", "3a", 0.0977, 0.8997, 0.1348], ["N", "3a", 0.136, 0.5983, 0.8257], ["N", "3a", 0.4677, 0.2278, 0.9083], ["O", "3a", 0.0091, 0.2324, 0.4275], ["O", "3a", 0.0718, 0.8179, 0.2624], ["O", "3a", 0.0745, 0.4668, 0.8003], ["O", "3a", 0.103, 0.6503, 0.9523], ["O", "3a", 0.1097, 0.1049, 0.3781], ["O", "3a", 0.2337, 0.6821, 0.7225], ["O", "3a", 0.4222, 0.3107, 0.9466], ["O", "3a", 0.4229, 0.1486, 0.7768], ["O", "3a", 0.561, 0.224, 0.0044]]}}, "notes_on_the_results": {"notes": ["Relaxed CsNO₃: space group P3_1, 45 atoms in the primitive cell, 19.27 Å³ per atom, 3.36 g/cm³", "Neighbours: Cs1 and Cs3 have 12 O at 3.21 to 3.74 Å [more O from 4.29 Å]. Cs2 has 11 O at 3.21 to 3.66 Å [1 more O at 3.88 Å]. N1, N2 and N3 have 3 O at 1.26 to 1.28 Å. O1, O2, O4, O5, O6, O8 and O9 have 1 N at 1.26 to 1.28 Å and 4 Cs at 3.21 to 3.69 Å. O3 and O7 have 1 N at 1.26 Å and 3 Cs at 3.23 to 3.66 Å. The shortest Cs–N distance is 3.74 Å.", "Formation energy: −1.022 eV per atom, from bcc Cs (space group Im-3m), N₂ molecules and O₂ molecules.", "Magnetism: no moments survive from a start with parallel spins.", "Band gap (revPBE+D3): 3.40 eV, indirect, from Γ to L. The least direct gap is 3.42 eV, at L."]}, "run_times": {"this_calculation": ["The learned potential PET-MAD, first guess at the structure, which DFT may not use (45 atoms): 22 s on 4 vCPUs (Intel Xeon).", "revPBE+D3 single point (45 atoms, 12 k-points, spin-polarised): 57 s on 4 vCPUs (Intel Xeon).", "revPBE+D3 single point (45 atoms, 48 k-points): 36 s on 16 vCPUs (Intel Xeon).", "revPBE+D3 relaxation (45 atoms, 12 k-points, 6 steps): 11 s on 16 vCPUs (AMD EPYC).", "revPBE+D3 single point with band energies, 2 runs (45 atoms, 12 k-points): 15 s (bands at 16 k-points) and 21 s (bands at 12 k-points) on 16 vCPUs (AMD EPYC).", "s-dftd3, D3 dispersion energies at several volumes (45 atoms): 1 s on 4 vCPUs (Intel Xeon).", "Together these used 27 vCPU-minutes."]}}